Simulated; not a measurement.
{"material": "amorphous SiO₂/largely crystalline HfO₂ with an oxide layer of 75% La and 25% Hg", "family": "dipole layers between amorphous silica and largely crystalline hafnia", "design": {"dopant": "La", "codopant": "Hg", "share": 25}, "added_cations_1e14_per_cm2": {"Hg": 1.81, "La": 5.44}, "method": "Learned potentials made this structure. NEP89 quenched the two films, and PET-MAD relaxed them, and then, with every mass set to 25 u, melted the middle of the stack at 5000 K, held it at 3200 K for 4.5 ps, cooled it to 1400 K in 9 ps and then to 100 K, and relaxed it. r²SCAN at 500 eV (PAW, Γ point, dipole correction) then relaxed it for up to 12 steps, towards 0.12 eV/Å. Atoms tagged 0 stayed where the potentials put them, and those tagged 2 moved as one body. The undoped stacks' and crystalline oxides' values were calculated beforehand in the DFT code, with the same PAW files. A threshold shift is the vacuum step of a blank, which is the same stack with a layer of HfO₂, less this stack's.", "check_against_measurements": "This method missed its check: for six elements, differences between mean shifts were 0.32 V off, where 0.25 was allowed and predicting no change gives 0.44. That supports a large change's direction, and not its size. The other quantities are unchecked. No measured shift was compared for Hg.", "limits": "There is no silicon channel, gate metal or fixed charge, and the layer was put at the interface by hand. The potentials have no explicit long-range electrostatics. PET-MAD's energies favour large dipoles more than r²SCAN's do, so it probably exaggerates differences between layers. The slab's free faces can set its gap. The melt's height is fixed by an assumed volume for each oxide, which the added thickness mostly repeats.", "note": "This is one small glass. Its step scatters from glass to glass by 0.6 to 1.2 V, depending on the layer, so only the mean of many is a prediction. A state's shares are as the DFT code divides it among the atoms, and another division would give other shares.", "zero_of_the_shifts": "The blank only adds HfO₂ to HfO₂, which should shift nothing, yet its vacuum step lies 0.26 ± 0.05 V from that of the stack with no layer, for an unknown cause. So the zero of these shifts is unsure by about that much, and those from the blank were mostly more negative than the measured ones.", "threshold_shift_of_all_cells_V": {"mean": -0.756, "standard_error": 0.068, "cells": 102, "mean_from_the_stack_with_no_layer": -0.483}, "r2SCAN": {"vacuum_step_hafnia_less_silica_eV": 0.152, "slab_gap_eV": 0.298, "highest_filled_state_shares": {"O": 0.95, "Si": 0.0, "Hf": 0.05, "Hg": 0.0, "La": 0.0}, "lowest_empty_state_shares": {"O": 0.46, "Si": 0.04, "Hf": 0.0, "Hg": 0.5, "La": 0.0}, "threshold_shift_V": -1.829, "largest_force_left_eV_per_angstrom": 0.118, "dopants": {"Hg": {"effective_coordination_number": 3.82, "oxygen_bond_angstrom": 2.3, "share_of_its_oxygens_on_Si": 0.5, "share_of_its_oxygens_on_Hf": 0.5}, "La": {"effective_coordination_number": 5.61, "oxygen_bond_angstrom": 2.45, "share_of_its_oxygens_on_Si": 0.67, "share_of_its_oxygens_on_Hf": 0.42}}, "Si_O_Si_bridges": 39, "oxygens_on_one_Si": 18, "O_O_bonds": 0}, "structure_from_the_learned_potentials": {"cell_angstrom": [10.5, 10.5, 29.0], "elements": "O O O O Si O O Si Si Si O O Si O O O O Si Si O O O O O Si Si O Si O O O O O Si Si Si O Si Si Si Si O O O O O O Si O O O O O O O O O O Si Si Si O O Si O O Si O O O Si O O O Hf O O Hf O O O Hf O O Hf O Hf Hf O O O O Hf Hf Hf O O O Hf Hf O O O O O O O Hf Hf Hf Hf O O Hf Hf O O O O Hf O O Hf Hf O Hf O Hf O O O Hf O O O O O O Hf O O O O O Hg O La La O La O La La O O Hg La O O O O O O", "tags": "0100101111100111011011101001101010000000011100100110101000010000011011102121121212222122211211122112222222111111122211111211211212121212222212111111111111111111111", "positions_angstrom": [[6.782, 2.084, 7.253], [9.078, 8.572, 10.409], [2.41, 1.189, 8.051], [6.141, 0.869, 5.014], [3.218, 7.445, 14.487], [6.708, 7.78, 6.282], [7.455, 4.982, 14.403], [0.019, 0.95, 11.231], [10.403, 5.429, 9.56], [5.697, 6.766, 10.96], [2.847, 1.001, 13.241], [4.824, 8.987, 5.134], [7.979, 6.825, 6.7], [4.787, 2.407, 11.788], [4.689, 5.902, 9.924], [0.936, 6.5, 10.114], [10.348, 5.186, 7.935], [2.415, 0.445, 9.472], [8.28, 7.472, 9.607], [9.706, 1.882, 7.656], [8.03, 10.443, 14.508], [7.584, 8.035, 15.365], [8.896, 5.982, 10.001], [5.014, 4.557, 7.45], [4.697, 2.054, 10.22], [10.426, 5.354, 6.32], [1.465, 5.712, 5.868], [10.152, 3.815, 12.062], [2.082, 9.381, 9.146], [2.702, 5.34, 8.146], [10.478, 4.052, 10.461], [10.083, 3.88, 5.763], [1.358, 1.203, 10.384], [9.359, 0.531, 8.49], [7.016, 2.098, 5.64], [4.957, 0.007, 5.742], [5.346, 5.989, 5.192], [6.513, 0.741, 8.11], [1.21, 9.049, 7.774], [5.143, 7.518, 5.802], [9.977, 2.309, 6.109], [6.698, 7.431, 9.856], [10.309, 2.188, 12.275], [0.441, 4.691, 13.13], [9.336, 6.486, 5.824], [7.905, 10.429, 8.129], [3.829, 0.683, 10.141], [2.366, 6.455, 7.019], [0.948, 1.643, 5.774], [5.157, 7.914, 11.923], [6.073, 1.409, 9.542], [7.331, 5.355, 6.889], [2.425, 7.248, 15.958], [8.602, 1.874, 5.3], [4.108, 3.374, 9.457], [1.222, 7.476, 7.564], [6.362, 3.542, 5.24], [3.753, 7.246, 6.665], [2.174, 0.802, 6.454], [7.853, 5.442, 12.88], [5.979, 4.816, 6.17], [10.334, 9.829, 8.049], [5.356, 10.391, 7.339], [4.13, 4.898, 8.767], [1.809, 9.721, 6.426], [6.571, 5.714, 11.898], [4.252, 1.784, 13.232], [3.577, 0.885, 5.634], [9.368, 0.904, 10.072], [4.748, 6.91, 14.666], [8.708, 9.243, 15.415], [8.545, 7.534, 8.02], [7.593, 5.595, 22.16], [8.911, 3.582, 18.17], [2.341, 6.714, 22.457], [2.384, 7.351, 20.292], [7.509, 6.762, 18.073], [9.343, 1.462, 22.458], [9.037, 9.12, 19.698], [7.591, 8.121, 21.968], [7.478, 1.232, 18.252], [4.091, 4.13, 23.557], [4.083, 2.874, 21.974], [5.841, 8.086, 23.92], [2.341, 1.465, 22.458], [3.919, 4.978, 16.588], [5.843, 6.712, 22.452], [4.09, 9.379, 23.554], [2.344, 5.28, 23.986], [0.725, 6.988, 18.258], [5.267, 10.033, 16.641], [0.588, 8.12, 21.97], [7.521, 7.748, 19.777], [5.64, 0.395, 18.437], [4.187, 3.192, 19.876], [5.844, 5.278, 23.98], [0.589, 2.871, 21.975], [5.736, 6.888, 20.372], [4.233, 8.166, 19.868], [5.842, 1.463, 22.456], [9.342, 2.835, 23.928], [2.339, 8.087, 23.926], [5.841, 0.027, 23.983], [2.342, 0.029, 23.984], [4.091, 0.348, 22.164], [7.591, 2.87, 21.972], [2.953, 4.568, 19.131], [2.178, 0.968, 18.421], [7.553, 2.749, 19.678], [3.53, 9.045, 16.721], [2.472, 5.904, 17.742], [6.116, 3.242, 16.21], [9.065, 1.504, 20.325], [0.591, 9.376, 23.555], [7.592, 9.375, 23.553], [9.342, 0.025, 23.985], [3.667, 9.897, 18.802], [8.944, 6.636, 12.95], [5.808, 1.564, 20.279], [9.378, 0.269, 18.669], [9.346, 6.779, 20.368], [7.592, 0.346, 22.166], [0.137, 3.106, 16.894], [4.104, 3.094, 16.246], [9.341, 8.084, 23.923], [0.467, 8.14, 19.864], [0.278, 1.663, 18.244], [7.593, 4.129, 23.553], [6.105, 9.234, 19.456], [9.341, 5.278, 23.982], [2.082, 7.095, 13.416], [0.592, 4.127, 23.559], [2.627, 1.74, 20.224], [5.84, 2.838, 23.924], [3.517, 9.074, 14.619], [0.592, 0.344, 22.165], [0.594, 5.593, 22.166], [2.34, 2.838, 23.93], [9.344, 6.712, 22.453], [4.083, 8.123, 21.97], [9.076, 9.864, 16.892], [4.091, 5.597, 22.165], [0.888, 9.943, 19.153], [9.862, 2.299, 15.335], [7.47, 3.826, 9.565], [10.164, 8.762, 14.762], [7.47, 2.293, 14.625], [5.916, 9.083, 13.838], [0.865, 4.966, 16.634], [0.195, 6.347, 14.733], [3.96, 7.38, 18.012], [0.229, 7.864, 11.742], [1.038, 0.436, 14.43], [4.082, 3.008, 14.295], [2.089, 10.332, 16.63], [9.454, 5.619, 18.337], [6.257, 5.884, 16.201], [5.569, 0.941, 13.738], [8.522, 4.013, 12.324], [2.109, 2.472, 16.74], [5.99, 4.004, 19.488], [0.228, 10.197, 12.21], [4.241, 1.962, 18.111]]}, "structure_after_r2SCAN": {"cell_angstrom": [10.5, 10.5, 29.0], "elements": "O O O O Si O O Si Si Si O O Si O O O O Si Si O O O O O Si Si O Si O O O O O Si Si Si O Si Si Si Si O O O O O O Si O O O O O O O O O O Si Si Si O O Si O O Si O O O Si O O O Hf O O Hf O O O Hf O O Hf O Hf Hf O O O O Hf Hf Hf O O O Hf Hf O O O O O O O Hf Hf Hf Hf O O Hf Hf O O O O Hf O O Hf Hf O Hf O Hf O O O Hf O O O O O O Hf O O O O O Hg O La La O La O La La O O Hg La O O O O O O", "tags": "0100101111100111011011101001101010000000011100100110101000010000011011102121121212222122211211122112222222111111122211111211211212121212222212111111111111111111111", "positions_angstrom": [[6.782, 2.084, 7.253], [8.805, 8.341, 10.518], [2.41, 1.189, 8.051], [6.141, 0.869, 5.014], [2.942, 7.17, 14.348], [6.708, 7.78, 6.282], [7.237, 4.561, 14.246], [0.072, 0.844, 11.208], [10.296, 5.336, 9.548], [5.619, 6.634, 10.913], [2.807, 0.828, 13.046], [4.824, 8.987, 5.134], [7.979, 6.825, 6.7], [4.759, 2.363, 11.777], [4.51, 5.866, 9.971], [0.644, 6.502, 10.152], [10.348, 5.186, 7.935], [2.476, 0.396, 9.444], [8.142, 7.296, 9.566], [9.706, 1.882, 7.656], [7.798, 10.134, 14.375], [7.439, 7.726, 15.219], [8.649, 5.675, 9.804], [5.014, 4.557, 7.45], [4.686, 2.052, 10.222], [10.426, 5.354, 6.32], [1.465, 5.712, 5.868], [10.08, 3.652, 12.008], [2.146, 9.35, 9.097], [2.702, 5.34, 8.146], [10.435, 3.947, 10.415], [10.083, 3.88, 5.763], [1.429, 1.122, 10.389], [9.359, 0.531, 8.49], [7.016, 2.098, 5.64], [4.957, 0.007, 5.742], [5.346, 5.989, 5.192], [6.513, 0.741, 8.11], [1.21, 9.049, 7.774], [5.143, 7.518, 5.802], [9.977, 2.309, 6.109], [6.549, 7.185, 9.686], [10.321, 2.068, 12.227], [0.173, 4.497, 13.188], [9.336, 6.486, 5.824], [7.905, 10.429, 8.129], [3.956, 0.629, 10.001], [2.366, 6.455, 7.019], [0.948, 1.643, 5.774], [5.193, 7.757, 11.919], [6.19, 1.6, 9.558], [7.331, 5.355, 6.889], [2.156, 6.939, 15.828], [8.602, 1.874, 5.3], [4.149, 3.361, 9.433], [1.222, 7.476, 7.564], [6.362, 3.542, 5.24], [3.753, 7.246, 6.665], [2.174, 0.802, 6.454], [7.672, 5.154, 12.816], [5.979, 4.816, 6.17], [10.334, 9.829, 8.049], [5.356, 10.391, 7.339], [4.13, 4.898, 8.767], [1.809, 9.721, 6.426], [6.452, 5.395, 11.684], [4.139, 1.696, 13.191], [3.577, 0.885, 5.634], [9.389, 0.871, 10.067], [4.493, 6.741, 14.608], [8.545, 8.936, 15.218], [8.545, 7.534, 8.02], [7.328, 5.156, 21.912], [8.605, 3.128, 17.844], [2.076, 6.275, 22.208], [2.138, 6.854, 19.895], [7.294, 6.339, 17.863], [9.078, 1.023, 22.21], [8.792, 8.733, 19.44], [7.326, 7.682, 21.72], [7.225, 0.845, 17.944], [3.826, 3.691, 23.308], [3.818, 2.435, 21.725], [5.577, 7.648, 23.671], [2.076, 1.026, 22.21], [3.634, 4.724, 16.508], [5.579, 6.274, 22.203], [3.826, 8.94, 23.306], [2.079, 4.841, 23.738], [0.348, 6.621, 17.967], [5.048, 9.628, 16.382], [0.324, 7.681, 21.722], [7.269, 7.363, 19.534], [5.403, 0.006, 18.197], [3.928, 2.758, 19.68], [5.58, 4.839, 23.732], [0.325, 2.432, 21.727], [5.488, 6.496, 20.124], [4.024, 7.794, 19.659], [5.578, 1.024, 22.208], [9.078, 2.396, 23.68], [2.074, 7.648, 23.678], [5.577, -0.412, 23.735], [2.078, -0.41, 23.736], [3.826, -0.091, 21.916], [7.326, 2.432, 21.724], [2.64, 4.077, 18.934], [1.948, 0.557, 18.231], [7.257, 2.334, 19.454], [3.305, 8.64, 16.568], [2.215, 5.602, 17.747], [5.79, 3.021, 16.204], [8.777, 1.113, 20.074], [0.327, 8.937, 23.307], [7.328, 8.936, 23.305], [9.078, -0.414, 23.736], [3.453, 9.504, 18.57], [8.702, 6.362, 12.882], [5.563, 1.127, 20.012], [9.183, -0.094, 18.466], [9.09, 6.373, 20.121], [7.328, -0.093, 21.918], [-0.016, 2.742, 16.734], [3.795, 2.861, 16.145], [9.076, 7.645, 23.674], [0.191, 7.749, 19.616], [0.093, 1.339, 18.116], [7.329, 3.69, 23.305], [5.867, 8.835, 19.184], [9.076, 4.839, 23.734], [1.824, 6.736, 13.304], [0.328, 3.688, 23.311], [2.39, 1.286, 20.027], [5.576, 2.399, 23.676], [3.134, 8.818, 14.437], [0.328, -0.095, 21.917], [0.329, 5.154, 21.918], [2.076, 2.399, 23.682], [9.079, 6.273, 22.205], [3.818, 7.684, 21.722], [8.967, 9.556, 16.664], [3.826, 5.158, 21.917], [0.652, 9.554, 18.966], [9.708, 1.939, 15.186], [7.398, 3.686, 10.008], [9.978, 8.479, 14.502], [7.31, 1.929, 14.901], [5.69, 8.95, 13.906], [0.768, 4.565, 16.519], [-0.011, 6.094, 14.879], [3.802, 7.004, 17.808], [-0.024, 7.76, 11.952], [1.072, 0.216, 14.42], [3.808, 2.926, 14.185], [1.813, 9.865, 16.51], [9.223, 5.051, 18.345], [5.964, 5.564, 16.118], [5.421, 0.874, 13.774], [8.39, 3.8, 12.036], [1.871, 1.97, 16.39], [5.716, 3.605, 19.355], [0.214, 10.064, 12.132], [3.965, 1.567, 17.888]]}, "run_times": ["melt and quench of 2 cells with the learned potential PET-MAD, 64 runs (163 atoms): 2,840 to 6,545 s each on 4 vCPUs (AMD EPYC, Intel Xeon).", "r²SCAN relaxation, 112 runs (163 atoms): 130 to 1,193 s each on 16 vCPUs (AMD EPYC, Intel Xeon).", "HSE06 single point, 4 runs (163 atoms): 837 to 1,008 s each on 16 vCPUs (Intel Xeon)."]}